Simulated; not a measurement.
{"formula": "PrBiCu2O2Se2", "space_group": "P4mm", "property": "orbital make-up of the electronic states", "method": {"name": "r²SCAN, with Löwdin's projections of the states", "program": "our DFT code", "known_error": "In our tests on 61 crystals, our DFT code and VASP agreed within 0.05 eV on a centre and 1 point on a share nine times in ten, but another choice of orbitals often changes a share by 10 to 60% of itself, and typically moves a centre by 0.1 eV, or by 0.3 for an early metal's d and 0.7 for a metal's p."}, "notes": ["Our DFT code projects the states on free atoms' orbitals, made orthogonal by Löwdin's method, and our own script averages over energy, so counts and shares are approximate.", "A shell's centre is the mean energy of the middle 80% of its filled states, over all its element's atoms, and its marks are the means around their 10% and 90% points. Its count includes its share of the bonds, so a formally empty shell has one too.", "What a shell has below the lowest energy that is counted, as in the 2s bands of N, O and F, is left out, so its count can be short.", "Energies are from the valence-band top, and states are counted down to −12 eV, or −17 for Bi 6s. A shell may have gaps between its marks, so its centre is a mean and needn't be a level. Weight in a distant band can pull a mark far out, and the centre too.", "The shares of the highest filled and the lowest empty state are means over any states that are degenerate with them. Those within 0.3 eV can differ, since a flatter band nearby can outweigh that state.", "The rest of the states lies in shells that aren't named, such as most elements' outer s, or in no orbital, as between the atoms. Most metals' empty p shells aren't projected on, so their neighbours' counts and shares take in part of that weight.", "The d shell of Pr is wide enough to take in part of the neighbours' states, so its weight in the filled states can be too high.", "These states are calculated without spin–orbit coupling, which would split Bi 6p and Se 4p, and could mix or swap the make-up of the band edges.", "The remaining notes are on the crystal's structure and ground state.", "Pr is calculated as trivalent, with its 4f electrons held in the core, so their moment and levels are left out. Its PAW file is pslibrary's, regenerated with an added f projector that was set by agreement with VASP.", "Pr's filled 4f level can really lie above the anions' bands, and narrow the gap greatly.", "The ground state's band edges weren't searched for again with spin–orbit coupling, so its gap with that may be too wide. The ground state's two gaps alone don't show whether spin–orbit coupling has inverted the bands.", "r²SCAN puts Cu's and Ag's filled d levels too high, so such a compound's gap is typically 0.6 to 1.1 eV too narrow, and can close.", "With spin–orbit coupling a gap in r²SCAN is usually too narrow, unless the bands are inverted, so it needn't be nearer the real one than the gap without.", "The ground state's values with spin–orbit coupling are our DFT code's without it, plus the changes that VASP finds in r²SCAN, since our DFT code can't add it with our PAW files that hold 4f electrons in the core."], "structure": {"cell": {"a": 3.973, "c": 8.911}, "sites": [["Pr", "1a", 0, 0, 0], ["Bi", "1b", 0.5, 0.5, 0.2786], ["Cu", "2c", 0.5, 0, 0.6496], ["O", "2c", 0.5, 0, 0.1487], ["Se", "1a", 0, 0, 0.4852], ["Se", "1b", 0.5, 0.5, 0.8264]], "relaxed_in": "r²SCAN", "starting_structure": "a calculated one from the Open Quantum Materials Database"}, "values": {"filled_shells": {"Pr 5d": {"electrons_per_atom": 1.4, "centre_eV": -4.21, "lower_mark_eV": -6.1, "upper_mark_eV": -1.3}, "Bi 6s": {"electrons_per_atom": 1.8, "centre_eV": -10.08, "lower_mark_eV": -11.7, "upper_mark_eV": -3.1}, "Bi 6p": {"electrons_per_atom": 1.5, "centre_eV": -5.08, "lower_mark_eV": -6.3, "upper_mark_eV": -2.0}, "Cu 3d": {"electrons_per_atom": 9.8, "centre_eV": -2.0, "lower_mark_eV": -3.6, "upper_mark_eV": -0.8}, "O 2p": {"electrons_per_atom": 4.9, "centre_eV": -4.17, "lower_mark_eV": -6.3, "upper_mark_eV": -2.9}, "Se 4p": {"electrons_per_atom": 4.9, "centre_eV": -3.52, "lower_mark_eV": -5.7, "upper_mark_eV": -0.6}}, "shares_within_0.3_eV_of_the_valence_band_top_percent": {"Se 4p": 46, "Cu 3d": 44, "Bi 6p": 2, "Pr 5d": 2, "O 2p": 2, "Bi 6s": 1, "the rest": 3}, "shares_within_0.3_eV_of_the_conduction_band_bottom_percent": {"Bi 6p": 59, "Se 4p": 8, "Cu 3d": 5, "Bi 6s": 2, "O 2p": 2, "the rest": 24}, "shares_of_the_highest_filled_state_percent": {"Se 4p": 51, "Cu 3d": 42, "Bi 6p": 3, "O 2p": 2, "the rest": 2}, "shares_of_the_lowest_empty_state_percent": {"Bi 6p": 61, "Cu 3d": 6, "Se 4p": 4, "Bi 6s": 2, "the rest": 26}}, "ground_state": {"method": "r²SCAN", "program": "our DFT code", "energy_above_hull_meV_per_atom": 0, "magnetic_order_without_4f_moments": "none"}, "run_times": {"this_property": ["Our DFT code, r²SCAN single point with density of states (8 atoms, 256 k-points, 1,372-point k-mesh for the density of states): 12 s on 16 vCPUs (AMD EPYC)."]}}